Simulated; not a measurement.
{"formula": "HfFe4Sb", "space_group": "F-43m", "property": "electric field gradients and quadrupole couplings", "method": {"name": "r²SCAN", "program": "dft", "known_error": "In our tests on 74 crystals, none a known magnet or with a U, 83 quadrupole couplings lay typically 10% from the measured ones, but small ones can be far off, and in four salts with nearly degenerate d orbitals Fe's Mössbauer splittings were mostly 1.6 to 3 times too large."}, "notes": ["The gradients are for atoms at rest. Vzz is the tensor's principal value of largest size.", "Spin–orbit coupling is left out, which can move the gradients at and beside Hf and Sb. In our tests it moved some heavy elements' by next to nothing, and Bi's in Bi₂Se₃ by over half.", "The gradients are those of the magnetic state, whose order, uneven filling of the orbitals or slight distortion can give a site a gradient or an asymmetry that the structure's symmetry forbids. Where it makes a site's atoms differ, the largest is given.", "The remaining notes are on the crystal's structure and ground state.", "r²SCAN puts the magnetic metals Cr, Fe and Co too low in energy beside many of their compounds, so one that has been made can seem unstable, most of all where that element is among its competing phases.", "r²SCAN can give a metal moments that are too large, or that the real one lacks, and can choose the wrong order."], "values": {"sites": {"Hf": {"Vzz_1e21_V_per_m2": 0.0}, "Fe": {"Vzz_1e21_V_per_m2": -9.85, "asymmetry": 0.0, "Vzz_axis": "along ⟨111⟩"}, "Sb": {"Vzz_1e21_V_per_m2": 0.0}}}, "structure": {"cell": {"a": 7.039}, "sites": [["Hf", "4a", 0, 0, 0], ["Fe", "16e", 0.6257, 0.6257, 0.6257], ["Sb", "4c", 0.25, 0.25, 0.25]], "relaxed_in": "r²SCAN", "starting_structure": "a calculated one from the Alexandria database"}, "ground_state": {"method": "r²SCAN", "program": "dft", "energy_above_hull_meV_per_atom": 85, "magnetic_order": "ferrimagnetic"}, "notes_on_the_results": {"notes": ["Among the atoms of Fe, Vzz lies along 4 different directions.", "By Löwdin's projections, Fe's d orbitals hold 6.80 electrons, and dxy + dx²−y² − (dxz + dyz)/2 − dz² is −0.14, with z along the axis of Vzz. These counts move charge from anions to cations, so they compare only between sites with like neighbours, and to about 0.03 electron. A positive imbalance makes Vzz more positive, but uneven p orbitals, which aren't counted, often outweigh it."]}, "run_times": {"this_property": ["r²SCAN single point with electric field gradients (6 atoms, 17×17×17 k-mesh, spin-polarised): 47 s on 16 vCPUs (Intel Xeon).", "r²SCAN single point with electric field gradients (6 atoms, 13×13×13 k-mesh, spin-polarised): 1.8 min on 4 vCPUs (Intel Xeon).", "r²SCAN single point (6 atoms, 1,024 k-points, spin-polarised): 69 s on 4 vCPUs (Intel Xeon).", "Together these used 24 vCPU-minutes."]}}